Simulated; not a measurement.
{"formula": "K3BrF2", "space_group": "Immm", "property": "effective masses", "method": {"name": "r²SCAN+rVV10 without spin–orbit coupling or phonons, as the bare bands' conductivity masses, averaged over each edge's carriers at 300 K", "program": "The DFT code and BoltzTraP2 26.3.1", "known_error": "In our tests against HSE06 with spin–orbit coupling, r²SCAN's mean masses were 8% off for the electrons of 12 semiconductors and 13% off for the holes of nine, which were mostly too light."}, "notes": ["A carrier's mass is the harmonic mean over directions.", "The distance to the next band is the least at one k-point, among the states within 0.1 eV of the edge.", "Values are capped at 50 mₑ. A heavier mass is only rough, and the interpolation's noise can make it far too light.", "The remaining notes are on the crystal's structure and ground state.", "The gap of a halide in r²SCAN+rVV10 is typically 25 to 35% too narrow, by our tests."], "structure": {"cell": {"a": 4.262, "b": 5.201, "c": 13.304}, "sites": [["K", "2a", 0, 0, 0], ["K", "4j", 0.5, 0, 0.2976], ["Br", "2c", 0.5, 0.5, 0], ["F", "4i", 0, 0, 0.1902]], "relaxed_in": "r²SCAN+rVV10", "starting_structure": "a calculated one from the Alexandria database"}, "values": {"electron_mass_mₑ": 0.49, "electron_masses_by_direction_mₑ": {"along b": 0.43, "along a": 0.49, "along c": 0.55}, "electron_density_of_states_mass_mₑ": 0.48, "effective_density_of_conduction_states_at_300_K_per_cm3": 8.4e+18, "conduction_bottom_at": "Γ", "distance_to_the_next_conduction_band_eV": 1.76, "hole_mass_mₑ": 1.9, "hole_masses_by_direction_mₑ": {"along a": 0.68, "along b": 7.9, "along c": "over 50"}, "hole_density_of_states_mass_mₑ": 4.3, "effective_density_of_valence_states_at_300_K_per_cm3": 2.3e+20, "valence_top_at": "Γ", "distance_to_the_next_valence_band_eV": 0.26}, "ground_state": {"method": "r²SCAN+rVV10", "program": "dft", "energy_above_hull_meV_per_atom": 27, "magnetic_order": "none"}, "notes_on_the_results": {"notes": ["Holes, whose edge lies at Γ: 0.68 mₑ along a, 7.91 along b and 100 along c, with a harmonic mean of 1.87. Their density-of-states mass, with all bands and valleys, is 4.32 mₑ. At the edge's own wavevector, the next band lies 0.36 eV lower. Among the states within 0.1 eV of the edge, that vertical distance falls to about 0.26 eV."]}, "run_times": {"this_property": ["r²SCAN+rVV10 single point with band energies (6 atoms, 72 k-points, bands at 77 k-points): 15 s on 4 vCPUs (Intel Xeon).", "r²SCAN+rVV10 single point with band energies, 4 runs (6 atoms, 72 k-points): from 4 s (bands at 252 k-points) to 12 s (bands at 320 k-points) on 16 vCPUs, summing to 37 s.", "BoltzTraP2, band interpolation and Boltzmann transport (6 atoms, 4 bands, 483 irreducible k-points): 6 s on 4 vCPUs (Intel Xeon).", "Together these used 11 vCPU-minutes."]}}